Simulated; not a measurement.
{"material": "amorphous Si₀.₈Al₀.₂O₁.₆₃N₀.₁₈ on GaN", "family": "amorphous insulators on GaN and silicon carbide", "design": {"channel": "GaN", "host": "Si", "guest": "Al", "share": 0.2, "nitrogen": 0.1}, "what": "one periodic stack of amorphous Si₀.₈Al₀.₂O₁.₆₃N₀.₁₈ and GaN(0001), with two interfaces", "formula": "Al9Ga120H18N129O81Si36", "method": "Quenched from the melt with the learned potential PET-MAD, and partly relaxed in r²SCAN with the channel's inner planes held. The barriers use this stack's line-up, HSE06 edges for the channel, and dielectric-dependent PBE0 edges for the vibrating glass. The channel is two mirrored halves, whose backs are capped with hydrogen and face each other across a gap.", "check_against_measurements": {"summary": "Barriers for holes were compared with 18 photoemission values from three groups, mostly of simple oxides on GaN. A change of insulator within one group's values was 0.63 eV off, against 1.03 eV for predicting no change, but among the metal oxides alone it was hardly better than predicting no change. Barriers for electrons failed the same check (1.6 eV off, no better than no change), and oxynitrides, the interface's own dipole and the other properties are unchecked.", "properties": {"barrier for holes": {"bar": "missed, with an error in a change of 0.63 eV, where 0.5 was allowed and predicting no change gives 1.03", "least_change_taken_as_resolved": "0.65 eV"}}, "failed": {"barrier for electrons": "an error in a change of 1.63 eV, against a bar of 0.50 and 1.60 for predicting no change"}}, "known_limit": "Against 12 measured cases on GaN and SiC, ten of this method's conduction edges were within about 0.8 eV, as often high as low. MgO's was about 3 eV too low, and that of an oxide of Al and Ti 1.5 eV too high. So a change in the barrier for electrons between insulators was no better than predicting none.", "caveats": ["By our own rule, a cell is partly crystallised if its cations' strongest Bragg peak is over half a perfect crystal's. Glassy ones have 0.15 to 0.4 of it, and some lie between.", "The hybrid's gaps of these glasses can miss those of real films by about 2 eV either way. Silica's is 9.9 eV against a measured 8.9 (Afanas'ev and Stesmans, 2000), and MgO's barriers on GaN are 2.3 eV for holes and 0.1 for electrons, against a measured 1.2 and 2.8 (Supardan and colleagues, 2019)."], "against_photoemission": "This very pair wasn't compared. In the check's SiO₂ on GaN, the barrier for holes is within 0.1 eV of the median of 2 series of measurements (whose values span 1.2 eV). Nitrogen moves the valence edge, and this design may miss by another amount.", "quench_ps": 13.8, "partly_crystallised": false, "strongest_bragg_peak_of_the_cations": 0.213, "barriers_ev": {"electrons": 4.451, "holes": 0.62}, "r2scan_gap_at_one_k_point_ev": 0.312, "largest_force_left_ev_angstrom": 0.087, "structure_from_learned_potential": {"lattice_angstrom": [[9.567, 5.524, 0.0], [-9.567, 5.524, 0.0], [0.0, 0.0, 47.829]], "sites_fractional": [["Ga", 0.9805, 0.4842, 0.5849], ["Ga", 0.1568, 0.8253, 0.5871], ["Ga", 0.0101, 0.0068, 0.5888], ["Ga", 0.1646, 0.3508, 0.5891], ["Ga", 0.3288, 0.6743, 0.5877], ["Ga", 0.3339, 0.1673, 0.582], ["Ga", 0.5022, 0.5055, 0.5847], ["Ga", 0.6677, 0.8538, 0.5859], ["Ga", 0.5103, 0.9913, 0.5891], ["Ga", 0.6773, 0.3384, 0.5842], ["Ga", 0.8324, 0.6755, 0.5827], ["Ga", 0.8127, 0.152, 0.5871], ["N", 0.1534, 0.6567, 0.5745], ["N", 0.3333, 0.9955, 0.5768], ["N", 0.1733, 0.1822, 0.5749], ["N", 0.3329, 0.5075, 0.5745], ["N", 0.4934, 0.8271, 0.5709], ["N", 0.5039, 0.334, 0.5732], ["N", 0.6649, 0.6786, 0.5734], ["N", 0.8463, 0.004, 0.573], ["N", 0.6573, 0.1663, 0.5716], ["N", 0.8306, 0.5089, 0.57], ["N", 0.0054, 0.8414, 0.5723], ["N", 0.9905, 0.3223, 0.5736], ["Ga", 0.1652, 0.6652, 0.5327], ["Ga", 0.3343, 0.9979, 0.533], ["Ga", 0.1656, 0.1687, 0.5327], ["Ga", 0.3326, 0.5013, 0.5329], ["Ga", 0.4995, 0.8325, 0.5315], ["Ga", 0.5017, 0.3339, 0.5316], ["Ga", 0.6663, 0.6692, 0.5322], ["Ga", 0.8355, 0.0005, 0.5325], ["Ga", 0.6656, 0.166, 0.5317], ["Ga", 0.8333, 0.501, 0.5305], ["Ga", 0.0014, 0.8353, 0.5319], ["Ga", 0.9987, 0.3308, 0.5326], ["N", 0.0, 0.5, 0.5189], ["N", 0.1667, 0.8333, 0.5189], ["N", 0.0, 0.0, 0.5189], ["N", 0.1667, 0.3333, 0.5189], ["N", 0.3333, 0.6667, 0.5189], ["N", 0.3333, 0.1667, 0.5189], ["N", 0.5, 0.5, 0.5189], ["N", 0.6667, 0.8333, 0.5189], ["N", 0.5, 0.0, 0.5189], ["N", 0.6667, 0.3333, 0.5189], ["N", 0.8333, 0.6667, 0.5189], ["N", 0.8333, 0.1667, 0.5189], ["Ga", 0.0, 0.5, 0.478], ["Ga", 0.1667, 0.8333, 0.478], ["Ga", 0.0, 0.0, 0.478], ["Ga", 0.1667, 0.3333, 0.478], ["Ga", 0.3333, 0.6667, 0.478], ["Ga", 0.3333, 0.1667, 0.478], ["Ga", 0.5, 0.5, 0.478], ["Ga", 0.6667, 0.8333, 0.478], ["Ga", 0.5, 0.0, 0.478], ["Ga", 0.6667, 0.3333, 0.478], ["Ga", 0.8333, 0.6667, 0.478], ["Ga", 0.8333, 0.1667, 0.478], ["N", 0.1667, 0.6667, 0.4646], ["N", 0.3333, 1.0, 0.4646], ["N", 0.1667, 0.1667, 0.4646], ["N", 0.3333, 0.5, 0.4646], ["N", 0.5, 0.8333, 0.4646], ["N", 0.5, 0.3333, 0.4646], ["N", 0.6667, 0.6667, 0.4646], ["N", 0.8333, 1.0, 0.4646], ["N", 0.6667, 0.1667, 0.4646], ["N", 0.8333, 0.5, 0.4646], ["N", 0.0, 0.8333, 0.4646], ["N", 1.0, 0.3333, 0.4646], ["Ga", 0.1667, 0.6667, 0.4237], ["Ga", 0.3333, 1.0, 0.4237], ["Ga", 0.1667, 0.1667, 0.4237], ["Ga", 0.3333, 0.5, 0.4237], ["Ga", 0.5, 0.8333, 0.4237], ["Ga", 0.5, 0.3333, 0.4237], ["Ga", 0.6667, 0.6667, 0.4237], ["Ga", 0.8333, 1.0, 0.4237], ["Ga", 0.6667, 0.1667, 0.4237], ["Ga", 0.8333, 0.5, 0.4237], ["Ga", 0.0, 0.8333, 0.4237], ["Ga", 1.0, 0.3333, 0.4237], ["N", 0.0, 0.5, 0.4103], ["N", 0.1667, 0.8333, 0.4103], ["N", 0.0, 0.0, 0.4103], ["N", 0.1667, 0.3333, 0.4103], ["N", 0.3333, 0.6667, 0.4103], ["N", 0.3333, 0.1667, 0.4103], ["N", 0.5, 0.5, 0.4103], ["N", 0.6667, 0.8333, 0.4103], ["N", 0.5, 0.0, 0.4103], ["N", 0.6667, 0.3333, 0.4103], ["N", 0.8333, 0.6667, 0.4103], ["N", 0.8333, 0.1667, 0.4103], ["Ga", 0.0, 0.5, 0.3694], ["Ga", 0.1667, 0.8333, 0.3694], ["Ga", 0.0, 0.0, 0.3694], ["Ga", 0.1667, 0.3333, 0.3694], ["Ga", 0.3333, 0.6667, 0.3694], ["Ga", 0.3333, 0.1667, 0.3694], ["Ga", 0.5, 0.5, 0.3694], ["Ga", 0.6667, 0.8333, 0.3694], ["Ga", 0.5, 0.0, 0.3694], ["Ga", 0.6667, 0.3333, 0.3694], ["Ga", 0.8333, 0.6667, 0.3694], ["Ga", 0.8333, 0.1667, 0.3694], ["N", 0.1667, 0.6667, 0.356], ["N", 0.3333, 1.0, 0.356], ["N", 0.1667, 0.1667, 0.356], ["N", 0.3333, 0.5, 0.356], ["N", 0.5, 0.8333, 0.356], ["N", 0.5, 0.3333, 0.356], ["N", 0.6667, 0.6667, 0.356], ["N", 0.8333, 1.0, 0.356], ["N", 0.6667, 0.1667, 0.356], ["N", 0.8333, 0.5, 0.356], ["N", 0.0, 0.8333, 0.356], ["N", 1.0, 0.3333, 0.356], ["H", 0.3333, 1.0, 0.3347], ["H", 0.1667, 0.1667, 0.3347], ["H", 0.3333, 0.5, 0.3347], ["H", 0.5, 0.8333, 0.3347], ["H", 0.6667, 0.6667, 0.3347], ["H", 0.6667, 0.1667, 0.3347], ["H", 0.8333, 0.5, 0.3347], ["H", 0.0, 0.8333, 0.3347], ["H", 1.0, 0.3333, 0.3347], ["Ga", 0.0024, 0.5001, 0.9983], ["Ga", 0.169, 0.8369, 0.0031], ["Ga", 0.0018, 0.0021, 0.0006], ["Ga", 0.1824, 0.3421, 0.9938], ["Ga", 0.3264, 0.6501, 0.0012], ["Ga", 0.3339, 0.1667, 0.001], ["Ga", 0.514, 0.4957, 0.0019], ["Ga", 0.6692, 0.8341, 0.0048], ["Ga", 0.5024, 0.9992, 0.0029], ["Ga", 0.6725, 0.3373, 0.9981], ["Ga", 0.8398, 0.6696, 0.9988], ["Ga", 0.8405, 0.1727, 0.0001], ["N", 0.1677, 0.6685, 0.0129], ["N", 0.3348, 0.0022, 0.0149], ["N", 0.1673, 0.1684, 0.0121], ["N", 0.3476, 0.4958, 0.0139], ["N", 0.4964, 0.8241, 0.0126], ["N", 0.5016, 0.3228, 0.0145], ["N", 0.6754, 0.6717, 0.0136], ["N", 0.8342, 0.9992, 0.0141], ["N", 0.6707, 0.1647, 0.0137], ["N", 0.8391, 0.504, 0.0127], ["N", 0.0033, 0.8378, 0.0145], ["N", 0.0106, 0.3396, 0.0122], ["Ga", 0.1657, 0.666, 0.0544], ["Ga", 0.3333, 0.0011, 0.0553], ["Ga", 0.1668, 0.168, 0.0536], ["Ga", 0.3343, 0.4976, 0.0542], ["Ga", 0.4987, 0.8316, 0.0549], ["Ga", 0.5004, 0.3312, 0.0548], ["Ga", 0.6682, 0.6666, 0.0549], ["Ga", 0.8345, 0.0011, 0.055], ["Ga", 0.6683, 0.1676, 0.0542], ["Ga", 0.8344, 0.5004, 0.0536], ["Ga", 0.9996, 0.8339, 0.0548], ["Ga", 0.0026, 0.335, 0.0532], ["N", 0.0, 0.5, 0.0677], ["N", 0.1667, 0.8333, 0.0677], ["N", 0.0, 0.0, 0.0677], ["N", 0.1667, 0.3333, 0.0677], ["N", 0.3333, 0.6667, 0.0677], ["N", 0.3333, 0.1667, 0.0677], ["N", 0.5, 0.5, 0.0677], ["N", 0.6667, 0.8333, 0.0677], ["N", 0.5, 0.0, 0.0677], ["N", 0.6667, 0.3333, 0.0677], ["N", 0.8333, 0.6667, 0.0677], ["N", 0.8333, 0.1667, 0.0677], ["Ga", 0.0, 0.5, 0.1086], ["Ga", 0.1667, 0.8333, 0.1086], ["Ga", 0.0, 0.0, 0.1086], ["Ga", 0.1667, 0.3333, 0.1086], ["Ga", 0.3333, 0.6667, 0.1086], ["Ga", 0.3333, 0.1667, 0.1086], ["Ga", 0.5, 0.5, 0.1086], ["Ga", 0.6667, 0.8333, 0.1086], ["Ga", 0.5, 0.0, 0.1086], ["Ga", 0.6667, 0.3333, 0.1086], ["Ga", 0.8333, 0.6667, 0.1086], ["Ga", 0.8333, 0.1667, 0.1086], ["N", 0.1667, 0.6667, 0.122], ["N", 0.3333, 1.0, 0.122], ["N", 0.1667, 0.1667, 0.122], ["N", 0.3333, 0.5, 0.122], ["N", 0.5, 0.8333, 0.122], ["N", 0.5, 0.3333, 0.122], ["N", 0.6667, 0.6667, 0.122], ["N", 0.8333, 1.0, 0.122], ["N", 0.6667, 0.1667, 0.122], ["N", 0.8333, 0.5, 0.122], ["N", 0.0, 0.8333, 0.122], ["N", 1.0, 0.3333, 0.122], ["Ga", 0.1667, 0.6667, 0.1629], ["Ga", 0.3333, 1.0, 0.1629], ["Ga", 0.1667, 0.1667, 0.1629], ["Ga", 0.3333, 0.5, 0.1629], ["Ga", 0.5, 0.8333, 0.1629], ["Ga", 0.5, 0.3333, 0.1629], ["Ga", 0.6667, 0.6667, 0.1629], ["Ga", 0.8333, 1.0, 0.1629], ["Ga", 0.6667, 0.1667, 0.1629], ["Ga", 0.8333, 0.5, 0.1629], ["Ga", 0.0, 0.8333, 0.1629], ["Ga", 1.0, 0.3333, 0.1629], ["N", 0.0, 0.5, 0.1763], ["N", 0.1667, 0.8333, 0.1763], ["N", 0.0, 0.0, 0.1763], ["N", 0.1667, 0.3333, 0.1763], ["N", 0.3333, 0.6667, 0.1763], ["N", 0.3333, 0.1667, 0.1763], ["N", 0.5, 0.5, 0.1763], ["N", 0.6667, 0.8333, 0.1763], ["N", 0.5, 0.0, 0.1763], ["N", 0.6667, 0.3333, 0.1763], ["N", 0.8333, 0.6667, 0.1763], ["N", 0.8333, 0.1667, 0.1763], ["Ga", 0.0, 0.5, 0.2172], ["Ga", 0.1667, 0.8333, 0.2172], ["Ga", 0.0, 0.0, 0.2172], ["Ga", 0.1667, 0.3333, 0.2172], ["Ga", 0.3333, 0.6667, 0.2172], ["Ga", 0.3333, 0.1667, 0.2172], ["Ga", 0.5, 0.5, 0.2172], ["Ga", 0.6667, 0.8333, 0.2172], ["Ga", 0.5, 0.0, 0.2172], ["Ga", 0.6667, 0.3333, 0.2172], ["Ga", 0.8333, 0.6667, 0.2172], ["Ga", 0.8333, 0.1667, 0.2172], ["N", 0.1667, 0.6667, 0.2306], ["N", 0.3333, 1.0, 0.2306], ["N", 0.1667, 0.1667, 0.2306], ["N", 0.3333, 0.5, 0.2306], ["N", 0.5, 0.8333, 0.2306], ["N", 0.5, 0.3333, 0.2306], ["N", 0.6667, 0.6667, 0.2306], ["N", 0.8333, 1.0, 0.2306], ["N", 0.6667, 0.1667, 0.2306], ["N", 0.8333, 0.5, 0.2306], ["N", 0.0, 0.8333, 0.2306], ["N", 1.0, 0.3333, 0.2306], ["H", 0.3333, 1.0, 0.2519], ["H", 0.1667, 0.1667, 0.2519], ["H", 0.3333, 0.5, 0.2519], ["H", 0.5, 0.8333, 0.2519], ["H", 0.6667, 0.6667, 0.2519], ["H", 0.6667, 0.1667, 0.2519], ["H", 0.8333, 0.5, 0.2519], ["H", 0.0, 0.8333, 0.2519], ["H", 1.0, 0.3333, 0.2519], ["O", 0.2424, 0.1728, 0.9098], ["O", 0.1259, 0.7784, 0.6297], ["O", 0.2696, 0.3056, 0.9621], ["O", 0.9192, 0.1625, 0.9673], ["Si", 0.143, 0.9991, 0.7194], ["Al", 0.9217, 0.8485, 0.8859], ["Al", 0.6237, 0.8581, 0.8729], ["Si", 0.9512, 0.6929, 0.644], ["O", 0.2347, 0.9197, 0.7164], ["N", 0.3788, 0.2558, 0.6578], ["O", 0.0594, 0.3731, 0.8135], ["Si", 0.3011, 0.8261, 0.7085], ["Si", 0.6604, 0.744, 0.7232], ["N", 0.2074, 0.1148, 0.7457], ["O", 0.2484, 0.5033, 0.8535], ["O", 0.1554, 0.4504, 0.623], ["Si", 0.5122, 0.6234, 0.6745], ["Si", 0.5566, 0.9214, 0.8304], ["O", 0.502, 0.4815, 0.8581], ["O", 0.1019, 0.1589, 0.7986], ["O", 0.482, 0.3702, 0.9264], ["O", 0.5144, 0.2449, 0.8484], ["O", 0.6468, 0.0154, 0.677], ["O", 0.2754, 0.0252, 0.8664], ["O", 0.6214, 0.4829, 0.9729], ["Si", 0.3413, 0.4317, 0.8495], ["O", 0.6685, 0.0009, 0.6104], ["O", 0.9413, 0.1155, 0.915], ["O", 0.0366, 0.0105, 0.8712], ["O", 0.3567, 0.5529, 0.6613], ["Al", 0.1561, 0.8396, 0.8833], ["O", 0.0597, 0.8768, 0.7884], ["O", 0.5923, 0.4418, 0.8098], ["O", 0.4441, 0.3945, 0.7624], ["N", 0.7466, 0.815, 0.8912], ["O", 0.7522, 0.4924, 0.8553], ["O", 0.3617, 0.7934, 0.6194], ["N", 0.6213, 0.3124, 0.6453], ["O", 0.9011, 0.5339, 0.6539], ["Si", 0.0254, 0.8476, 0.9464], ["O", 0.6154, 0.7721, 0.658], ["O", 0.1851, 0.3685, 0.7586], ["Al", 0.9441, 0.1983, 0.674], ["O", 0.8865, 0.654, 0.7607], ["N", 0.1399, 0.0693, 0.687], ["O", 0.7077, 0.1653, 0.7247], ["O", 0.4973, 0.7715, 0.8462], ["Si", 0.9144, 0.5983, 0.8451], ["O", 0.0045, 0.9856, 0.9587], ["N", 0.5202, 0.8141, 0.9076], ["O", 0.9032, 0.7173, 0.9628], ["O", 0.6085, 0.6389, 0.9349], ["Si", 0.0749, 0.425, 0.8451], ["O", 0.4482, 0.9861, 0.8282], ["O", 0.7419, 0.9029, 0.947], ["O", 0.2602, 0.69, 0.9339], ["Si", 0.4821, 0.4677, 0.7917], ["O", 0.3151, 0.343, 0.7064], ["O", 0.8453, 0.6754, 0.6199], ["N", 0.2987, 0.114, 0.8114], ["O", 0.4575, 0.9639, 0.9664], ["O", 0.0169, 0.5355, 0.8484], ["Si", 0.5941, 0.4143, 0.8432], ["O", 0.1261, 0.4146, 0.9204], ["O", 0.8503, 0.3226, 0.9148], ["O", 0.5081, 0.4788, 0.6213], ["Si", 0.8015, 0.3696, 0.6451], ["Si", 0.0601, 0.5473, 0.709], ["Al", 0.0151, 0.9725, 0.659], ["O", 0.9406, 0.18, 0.7091], ["Al", 0.0543, 0.288, 0.7826], ["O", 0.5034, 0.1309, 0.6897], ["O", 0.0653, 0.0175, 0.6245], ["O", 0.3573, 0.9468, 0.9181], ["Si", 0.2935, 0.8478, 0.6424], ["Si", 0.1905, 0.461, 0.6565], ["O", 0.4651, 0.9123, 0.7178], ["Si", 0.6448, 0.7832, 0.7869], ["Si", 0.2319, 0.2152, 0.8202], ["O", 0.8741, 0.0198, 0.6604], ["O", 0.179, 0.8795, 0.9628], ["O", 0.8293, 0.3619, 0.6114], ["O", 0.6417, 0.7932, 0.7533], ["O", 0.9952, 0.508, 0.9552], ["O", 0.7402, 0.3078, 0.9653], ["O", 0.1053, 0.5035, 0.6785], ["Si", 0.3607, 0.7976, 0.9089], ["Si", 0.4684, 0.1649, 0.6591], ["O", 0.2174, 0.5177, 0.9723], ["N", 0.0473, 0.8492, 0.9126], ["Si", 0.623, 0.5019, 0.9391], ["Al", 0.1693, 0.0469, 0.7808], ["Si", 0.53, 0.4063, 0.6478], ["O", 0.9874, 0.8678, 0.726], ["O", 0.213, 0.6682, 0.7209], ["Si", 0.9091, 0.7429, 0.7892], ["O", 0.3375, 0.3925, 0.8137], ["Al", 0.2848, 0.3091, 0.7427], ["Si", 0.6512, 0.7896, 0.9206], ["O", 0.5105, 0.6567, 0.7072], ["O", 0.9671, 0.6258, 0.7087], ["Si", 0.2498, 0.2391, 0.6808], ["O", 0.7488, 0.8857, 0.7051], ["O", 0.9019, 0.6395, 0.8138], ["N", 0.2429, 0.2538, 0.855], ["O", 0.6775, 0.0138, 0.8532], ["Si", 0.152, 0.5303, 0.9423], ["O", 0.7585, 0.4952, 0.928], ["O", 0.1365, 0.2911, 0.6645], ["O", 0.3574, 0.1371, 0.9568], ["Si", 0.195, 0.1197, 0.8775], ["Si", 0.9, 0.6994, 0.728], ["Si", 0.8782, 0.2387, 0.7325], ["O", 0.3861, 0.0207, 0.6401], ["Si", 0.8291, 0.4041, 0.9393], ["Si", 0.7165, 0.9181, 0.6742], ["O", 0.2607, 0.7644, 0.882], ["Si", 0.8975, 0.0461, 0.9447], ["O", 0.5204, 0.6272, 0.7948], ["O", 0.999, 0.304, 0.8676], ["O", 0.896, 0.2097, 0.7643], ["Si", 0.5864, 0.0587, 0.7042], ["Si", 0.3921, 0.091, 0.8368], ["O", 0.9569, 0.7983, 0.6669], ["O", 0.9852, 0.7434, 0.8644], ["Al", 0.9748, 0.2815, 0.9028], ["O", 0.6135, 0.9009, 0.7998], ["O", 0.5823, 0.5253, 0.6715], ["O", 0.8548, 0.2762, 0.6601], ["O", 0.9623, 0.4089, 0.7265], ["O", 0.7395, 0.6551, 0.7204], ["O", 0.2919, 0.8043, 0.6741], ["Si", 0.3303, 0.2535, 0.9375], ["O", 0.7913, 0.79, 0.7951], ["Si", 0.3448, 0.983, 0.9498]]}, "structure_after_r2scan": {"lattice_angstrom": [[9.567, 5.524, 0.0], [-9.567, 5.524, 0.0], [0.0, 0.0, 47.829]], "sites_fractional": [["Ga", 0.9801, 0.4837, 0.586], ["Ga", 0.1577, 0.8266, 0.5876], ["Ga", 0.0092, 0.0067, 0.589], ["Ga", 0.1646, 0.3511, 0.5896], ["Ga", 0.3285, 0.675, 0.5877], ["Ga", 0.3341, 0.1678, 0.5828], ["Ga", 0.5016, 0.5051, 0.5851], ["Ga", 0.6684, 0.8526, 0.5862], ["Ga", 0.5074, 0.9865, 0.5903], ["Ga", 0.6771, 0.3373, 0.5848], ["Ga", 0.8329, 0.6751, 0.5829], ["Ga", 0.8114, 0.1501, 0.5874], ["N", 0.1532, 0.6572, 0.5748], ["N", 0.3328, 0.9962, 0.5765], ["N", 0.1733, 0.1822, 0.575], ["N", 0.3324, 0.5076, 0.5745], ["N", 0.4943, 0.8263, 0.571], ["N", 0.5042, 0.3343, 0.5735], ["N", 0.6648, 0.6774, 0.5735], ["N", 0.8454, 0.0031, 0.5727], ["N", 0.6562, 0.1645, 0.572], ["N", 0.831, 0.5083, 0.5703], ["N", 0.0059, 0.8417, 0.5724], ["N", 0.99, 0.3225, 0.5741], ["Ga", 0.1647, 0.6651, 0.533], ["Ga", 0.3344, 0.9982, 0.5334], ["Ga", 0.1658, 0.169, 0.5331], ["Ga", 0.3324, 0.5013, 0.5331], ["Ga", 0.4996, 0.8326, 0.5317], ["Ga", 0.5017, 0.3338, 0.532], ["Ga", 0.6663, 0.6693, 0.5325], ["Ga", 0.8355, 0.0005, 0.5325], ["Ga", 0.6651, 0.1656, 0.5322], ["Ga", 0.8334, 0.501, 0.5309], ["Ga", 0.0017, 0.8355, 0.5322], ["Ga", 0.9984, 0.3307, 0.533], ["N", 0.0, 0.5, 0.5189], ["N", 0.1667, 0.8333, 0.5189], ["N", 0.0, 0.0, 0.5189], ["N", 0.1667, 0.3333, 0.5189], ["N", 0.3333, 0.6667, 0.5189], ["N", 0.3333, 0.1667, 0.5189], ["N", 0.5, 0.5, 0.5189], ["N", 0.6667, 0.8333, 0.5189], ["N", 0.5, 0.0, 0.5189], ["N", 0.6667, 0.3333, 0.5189], ["N", 0.8333, 0.6667, 0.5189], ["N", 0.8333, 0.1667, 0.5189], ["Ga", 0.0, 0.5, 0.478], ["Ga", 0.1667, 0.8333, 0.478], ["Ga", 0.0, 0.0, 0.478], ["Ga", 0.1667, 0.3333, 0.478], ["Ga", 0.3333, 0.6667, 0.478], ["Ga", 0.3333, 0.1667, 0.478], ["Ga", 0.5, 0.5, 0.478], ["Ga", 0.6667, 0.8333, 0.478], ["Ga", 0.5, 0.0, 0.478], ["Ga", 0.6667, 0.3333, 0.478], ["Ga", 0.8333, 0.6667, 0.478], ["Ga", 0.8333, 0.1667, 0.478], ["N", 0.1667, 0.6667, 0.4646], ["N", 0.3333, 1.0, 0.4646], ["N", 0.1667, 0.1667, 0.4646], ["N", 0.3333, 0.5, 0.4646], ["N", 0.5, 0.8333, 0.4646], ["N", 0.5, 0.3333, 0.4646], ["N", 0.6667, 0.6667, 0.4646], ["N", 0.8333, 1.0, 0.4646], ["N", 0.6667, 0.1667, 0.4646], ["N", 0.8333, 0.5, 0.4646], ["N", 0.0, 0.8333, 0.4646], ["N", 1.0, 0.3333, 0.4646], ["Ga", 0.1667, 0.6667, 0.4237], ["Ga", 0.3333, 1.0, 0.4237], ["Ga", 0.1667, 0.1667, 0.4237], ["Ga", 0.3333, 0.5, 0.4237], ["Ga", 0.5, 0.8333, 0.4237], ["Ga", 0.5, 0.3333, 0.4237], ["Ga", 0.6667, 0.6667, 0.4237], ["Ga", 0.8333, 1.0, 0.4237], ["Ga", 0.6667, 0.1667, 0.4237], ["Ga", 0.8333, 0.5, 0.4237], ["Ga", 0.0, 0.8333, 0.4237], ["Ga", 1.0, 0.3333, 0.4237], ["N", 0.0, 0.5, 0.4103], ["N", 0.1667, 0.8333, 0.4103], ["N", 0.0, 0.0, 0.4103], ["N", 0.1667, 0.3333, 0.4103], ["N", 0.3333, 0.6667, 0.4103], ["N", 0.3333, 0.1667, 0.4103], ["N", 0.5, 0.5, 0.4103], ["N", 0.6667, 0.8333, 0.4103], ["N", 0.5, 0.0, 0.4103], ["N", 0.6667, 0.3333, 0.4103], ["N", 0.8333, 0.6667, 0.4103], ["N", 0.8333, 0.1667, 0.4103], ["Ga", 0.0, 0.5, 0.3694], ["Ga", 0.1667, 0.8333, 0.3694], ["Ga", 0.0, 0.0, 0.3694], ["Ga", 0.1667, 0.3333, 0.3694], ["Ga", 0.3333, 0.6667, 0.3694], ["Ga", 0.3333, 0.1667, 0.3694], ["Ga", 0.5, 0.5, 0.3694], ["Ga", 0.6667, 0.8333, 0.3694], ["Ga", 0.5, 0.0, 0.3694], ["Ga", 0.6667, 0.3333, 0.3694], ["Ga", 0.8333, 0.6667, 0.3694], ["Ga", 0.8333, 0.1667, 0.3694], ["N", 0.1667, 0.6667, 0.356], ["N", 0.3333, 1.0, 0.356], ["N", 0.1667, 0.1667, 0.356], ["N", 0.3333, 0.5, 0.356], ["N", 0.5, 0.8333, 0.356], ["N", 0.5, 0.3333, 0.356], ["N", 0.6667, 0.6667, 0.356], ["N", 0.8333, 1.0, 0.356], ["N", 0.6667, 0.1667, 0.356], ["N", 0.8333, 0.5, 0.356], ["N", 0.0, 0.8333, 0.356], ["N", 1.0, 0.3333, 0.356], ["H", 0.3333, 1.0, 0.3347], ["H", 0.1667, 0.1667, 0.3347], ["H", 0.3333, 0.5, 0.3347], ["H", 0.5, 0.8333, 0.3347], ["H", 0.6667, 0.6667, 0.3347], ["H", 0.6667, 0.1667, 0.3347], ["H", 0.8333, 0.5, 0.3347], ["H", 0.0, 0.8333, 0.3347], ["H", 1.0, 0.3333, 0.3347], ["Ga", 0.9989, 0.4981, 0.998], ["Ga", 0.1665, 0.8364, 0.003], ["Ga", 0.9991, 0.001, 0.0006], ["Ga", 0.1792, 0.3413, 0.9939], ["Ga", 0.3233, 0.6498, 0.0005], ["Ga", 0.3314, 0.1667, 0.0005], ["Ga", 0.5101, 0.4942, 0.0017], ["Ga", 0.6682, 0.8338, 0.0018], ["Ga", 0.499, 0.9976, 0.0024], ["Ga", 0.668, 0.3355, 0.9981], ["Ga", 0.8374, 0.6685, 0.9991], ["Ga", 0.8369, 0.1707, 0.0004], ["N", 0.1646, 0.6675, 0.0128], ["N", 0.3324, 0.0018, 0.0148], ["N", 0.1647, 0.167, 0.0122], ["N", 0.3442, 0.4956, 0.0137], ["N", 0.4955, 0.8233, 0.0121], ["N", 0.4984, 0.3218, 0.0148], ["N", 0.6726, 0.6711, 0.0131], ["N", 0.8316, 0.9971, 0.014], ["N", 0.6673, 0.1629, 0.0137], ["N", 0.8358, 0.5019, 0.0127], ["N", 0.0013, 0.8372, 0.0145], ["N", 0.0074, 0.338, 0.0123], ["Ga", 0.1653, 0.6659, 0.0542], ["Ga", 0.3331, 0.0013, 0.055], ["Ga", 0.1665, 0.1677, 0.0534], ["Ga", 0.334, 0.4977, 0.054], ["Ga", 0.4992, 0.8314, 0.0542], ["Ga", 0.4999, 0.3309, 0.0548], ["Ga", 0.6679, 0.6674, 0.0543], ["Ga", 0.8335, 0.0001, 0.0547], ["Ga", 0.6676, 0.1672, 0.0541], ["Ga", 0.8339, 0.5001, 0.0535], ["Ga", 0.9995, 0.834, 0.0547], ["Ga", 0.0023, 0.3348, 0.0531], ["N", 0.0, 0.5, 0.0677], ["N", 0.1667, 0.8333, 0.0677], ["N", 0.0, 0.0, 0.0677], ["N", 0.1667, 0.3333, 0.0677], ["N", 0.3333, 0.6667, 0.0677], ["N", 0.3333, 0.1667, 0.0677], ["N", 0.5, 0.5, 0.0677], ["N", 0.6667, 0.8333, 0.0677], ["N", 0.5, 0.0, 0.0677], ["N", 0.6667, 0.3333, 0.0677], ["N", 0.8333, 0.6667, 0.0677], ["N", 0.8333, 0.1667, 0.0677], ["Ga", 0.0, 0.5, 0.1086], ["Ga", 0.1667, 0.8333, 0.1086], ["Ga", 0.0, 0.0, 0.1086], ["Ga", 0.1667, 0.3333, 0.1086], ["Ga", 0.3333, 0.6667, 0.1086], ["Ga", 0.3333, 0.1667, 0.1086], ["Ga", 0.5, 0.5, 0.1086], ["Ga", 0.6667, 0.8333, 0.1086], ["Ga", 0.5, 0.0, 0.1086], ["Ga", 0.6667, 0.3333, 0.1086], ["Ga", 0.8333, 0.6667, 0.1086], ["Ga", 0.8333, 0.1667, 0.1086], ["N", 0.1667, 0.6667, 0.122], ["N", 0.3333, 1.0, 0.122], ["N", 0.1667, 0.1667, 0.122], ["N", 0.3333, 0.5, 0.122], ["N", 0.5, 0.8333, 0.122], ["N", 0.5, 0.3333, 0.122], ["N", 0.6667, 0.6667, 0.122], ["N", 0.8333, 1.0, 0.122], ["N", 0.6667, 0.1667, 0.122], ["N", 0.8333, 0.5, 0.122], ["N", 0.0, 0.8333, 0.122], ["N", 1.0, 0.3333, 0.122], ["Ga", 0.1667, 0.6667, 0.1629], ["Ga", 0.3333, 1.0, 0.1629], ["Ga", 0.1667, 0.1667, 0.1629], ["Ga", 0.3333, 0.5, 0.1629], ["Ga", 0.5, 0.8333, 0.1629], ["Ga", 0.5, 0.3333, 0.1629], ["Ga", 0.6667, 0.6667, 0.1629], ["Ga", 0.8333, 1.0, 0.1629], ["Ga", 0.6667, 0.1667, 0.1629], ["Ga", 0.8333, 0.5, 0.1629], ["Ga", 0.0, 0.8333, 0.1629], ["Ga", 1.0, 0.3333, 0.1629], ["N", 0.0, 0.5, 0.1763], ["N", 0.1667, 0.8333, 0.1763], ["N", 0.0, 0.0, 0.1763], ["N", 0.1667, 0.3333, 0.1763], ["N", 0.3333, 0.6667, 0.1763], ["N", 0.3333, 0.1667, 0.1763], ["N", 0.5, 0.5, 0.1763], ["N", 0.6667, 0.8333, 0.1763], ["N", 0.5, 0.0, 0.1763], ["N", 0.6667, 0.3333, 0.1763], ["N", 0.8333, 0.6667, 0.1763], ["N", 0.8333, 0.1667, 0.1763], ["Ga", 0.0, 0.5, 0.2172], ["Ga", 0.1667, 0.8333, 0.2172], ["Ga", 0.0, 0.0, 0.2172], ["Ga", 0.1667, 0.3333, 0.2172], ["Ga", 0.3333, 0.6667, 0.2172], ["Ga", 0.3333, 0.1667, 0.2172], ["Ga", 0.5, 0.5, 0.2172], ["Ga", 0.6667, 0.8333, 0.2172], ["Ga", 0.5, 0.0, 0.2172], ["Ga", 0.6667, 0.3333, 0.2172], ["Ga", 0.8333, 0.6667, 0.2172], ["Ga", 0.8333, 0.1667, 0.2172], ["N", 0.1667, 0.6667, 0.2306], ["N", 0.3333, 1.0, 0.2306], ["N", 0.1667, 0.1667, 0.2306], ["N", 0.3333, 0.5, 0.2306], ["N", 0.5, 0.8333, 0.2306], ["N", 0.5, 0.3333, 0.2306], ["N", 0.6667, 0.6667, 0.2306], ["N", 0.8333, 1.0, 0.2306], ["N", 0.6667, 0.1667, 0.2306], ["N", 0.8333, 0.5, 0.2306], ["N", 0.0, 0.8333, 0.2306], ["N", 1.0, 0.3333, 0.2306], ["H", 0.3333, 1.0, 0.2519], ["H", 0.1667, 0.1667, 0.2519], ["H", 0.3333, 0.5, 0.2519], ["H", 0.5, 0.8333, 0.2519], ["H", 0.6667, 0.6667, 0.2519], ["H", 0.6667, 0.1667, 0.2519], ["H", 0.8333, 0.5, 0.2519], ["H", 0.0, 0.8333, 0.2519], ["H", 1.0, 0.3333, 0.2519], ["O", 0.2283, 0.1648, 0.9104], ["O", 0.1266, 0.7838, 0.6303], ["O", 0.263, 0.3019, 0.9623], ["O", 0.9072, 0.1583, 0.967], ["Si", 0.138, 0.998, 0.7197], ["Al", 0.9103, 0.842, 0.8864], ["Al", 0.6145, 0.8518, 0.8743], ["Si", 0.9508, 0.6996, 0.6443], ["O", 0.2277, 0.9189, 0.7129], ["N", 0.376, 0.262, 0.6596], ["O", 0.0533, 0.3693, 0.8146], ["Si", 0.2993, 0.8278, 0.7081], ["Si", 0.6606, 0.7455, 0.724], ["N", 0.2052, 0.1096, 0.7464], ["O", 0.2397, 0.4977, 0.855], ["O", 0.1562, 0.4542, 0.6235], ["Si", 0.5087, 0.6296, 0.6754], ["Si", 0.5535, 0.9178, 0.8317], ["O", 0.4919, 0.4751, 0.8598], ["O", 0.098, 0.1544, 0.799], ["O", 0.4709, 0.3656, 0.9253], ["O", 0.5071, 0.2401, 0.8504], ["O", 0.6447, 0.0204, 0.6789], ["O", 0.2648, 0.0198, 0.8669], ["O", 0.6081, 0.4728, 0.9724], ["Si", 0.3317, 0.4253, 0.8507], ["O", 0.6697, 0.9993, 0.6108], ["O", 0.9217, 0.105, 0.9154], ["O", 0.0246, 0.0037, 0.8717], ["O", 0.3528, 0.5554, 0.6622], ["Al", 0.1458, 0.8348, 0.8829], ["O", 0.0561, 0.8718, 0.7899], ["O", 0.5849, 0.4383, 0.8117], ["O", 0.4389, 0.386, 0.764], ["N", 0.7361, 0.8086, 0.8933], ["O", 0.7434, 0.4888, 0.8569], ["O", 0.3644, 0.8124, 0.6177], ["N", 0.6183, 0.3185, 0.6459], ["O", 0.9001, 0.5396, 0.6533], ["Si", 0.0171, 0.8431, 0.9463], ["O", 0.6071, 0.7786, 0.6585], ["O", 0.1813, 0.3644, 0.7599], ["Al", 0.9393, 0.2018, 0.6752], ["O", 0.8844, 0.6505, 0.7615], ["N", 0.132, 0.0724, 0.6879], ["O", 0.7048, 0.1702, 0.7264], ["O", 0.4896, 0.7669, 0.8474], ["Si", 0.905, 0.591, 0.8461], ["O", 0.9932, 0.98, 0.9588], ["N", 0.5081, 0.8076, 0.9086], ["O", 0.8965, 0.713, 0.963], ["O", 0.5924, 0.6319, 0.9366], ["Si", 0.0664, 0.4186, 0.8462], ["O", 0.4466, 0.9846, 0.8298], ["O", 0.7274, 0.8936, 0.9497], ["O", 0.2435, 0.6831, 0.933], ["Si", 0.4762, 0.4629, 0.7929], ["O", 0.309, 0.3445, 0.708], ["O", 0.8471, 0.6851, 0.62], ["N", 0.2964, 0.1117, 0.8121], ["O", 0.448, 0.9583, 0.9664], ["O", 0.0068, 0.5278, 0.8502], ["Si", 0.5851, 0.4091, 0.845], ["O", 0.1121, 0.4028, 0.9213], ["O", 0.8385, 0.3191, 0.9145], ["O", 0.4983, 0.4777, 0.6216], ["Si", 0.7985, 0.374, 0.6458], ["Si", 0.0569, 0.5488, 0.7098], ["Al", 0.0096, 0.9775, 0.6596], ["O", 0.9338, 0.1801, 0.7101], ["Al", 0.051, 0.2849, 0.7838], ["O", 0.5034, 0.1386, 0.6911], ["O", 0.0596, 0.0211, 0.6249], ["O", 0.3482, 0.9427, 0.918], ["Si", 0.2952, 0.8568, 0.6429], ["Si", 0.1868, 0.463, 0.6574], ["O", 0.4606, 0.9169, 0.719], ["Si", 0.6431, 0.7799, 0.7877], ["Si", 0.2269, 0.2104, 0.8208], ["O", 0.869, 0.0247, 0.6607], ["O", 0.172, 0.8781, 0.9629], ["O", 0.8266, 0.3621, 0.6121], ["O", 0.6472, 0.7978, 0.7541], ["O", 0.9845, 0.502, 0.9553], ["O", 0.7285, 0.3042, 0.9649], ["O", 0.1005, 0.5064, 0.6788], ["Si", 0.349, 0.7925, 0.9087], ["Si", 0.4665, 0.1729, 0.6609], ["O", 0.2103, 0.5162, 0.972], ["N", 0.0391, 0.8441, 0.9128], ["Si", 0.6105, 0.4959, 0.9389], ["Al", 0.1658, 0.0415, 0.7815], ["Si", 0.5254, 0.4114, 0.6487], ["O", 0.9839, 0.865, 0.7269], ["O", 0.2107, 0.671, 0.7209], ["Si", 0.9058, 0.7369, 0.7904], ["O", 0.3322, 0.3892, 0.815], ["Al", 0.2803, 0.3038, 0.7443], ["Si", 0.6372, 0.782, 0.9219], ["O", 0.5091, 0.6617, 0.7082], ["O", 0.9617, 0.6243, 0.709], ["Si", 0.2443, 0.2418, 0.6825], ["O", 0.7496, 0.8841, 0.7049], ["O", 0.8956, 0.6294, 0.8144], ["N", 0.2333, 0.2476, 0.8556], ["O", 0.6743, 0.0077, 0.8547], ["Si", 0.1406, 0.5238, 0.9421], ["O", 0.748, 0.4929, 0.9277], ["O", 0.1315, 0.2942, 0.6655], ["O", 0.352, 0.1349, 0.9566], ["Si", 0.183, 0.1128, 0.8778], ["Si", 0.8959, 0.6971, 0.7291], ["Si", 0.8754, 0.2408, 0.7339], ["O", 0.3837, 0.0292, 0.6414], ["Si", 0.8179, 0.4007, 0.939], ["Si", 0.7129, 0.9225, 0.6751], ["O", 0.2518, 0.7613, 0.8815], ["Si", 0.8836, 0.0385, 0.9453], ["O", 0.5159, 0.6234, 0.7943], ["O", 0.9897, 0.2956, 0.8683], ["O", 0.8925, 0.2097, 0.7656], ["Si", 0.5835, 0.0644, 0.7059], ["Si", 0.3871, 0.0872, 0.8379], ["O", 0.9543, 0.8034, 0.6672], ["O", 0.9742, 0.7379, 0.8647], ["Al", 0.9605, 0.2729, 0.9032], ["O", 0.6123, 0.8966, 0.8014], ["O", 0.5819, 0.5349, 0.6714], ["O", 0.8507, 0.2808, 0.6613], ["O", 0.9618, 0.4109, 0.7275], ["O", 0.7353, 0.6524, 0.7213], ["O", 0.3001, 0.8045, 0.6735], ["Si", 0.3209, 0.249, 0.9372], ["O", 0.7869, 0.7823, 0.7964], ["Si", 0.3369, 0.9796, 0.9495]]}, "definitions": "The barrier for holes is the channel's valence edge less the insulator's, and that for electrons is the insulator's conduction edge less the channel's. By our own rule, the glass's valence edge passes over one filled level for every 20 anions, which in oxides usually puts it 0.2 to 0.7 eV under the highest, and with nitrogen can put it further. Its conduction edge passes over up to as many empty levels that are spread over fewer than ten atoms.", "run_times": ["r²SCAN and HSE06 on the channel's crystal (4 atoms): 11 s on 16 vCPUs (Intel Xeon).", "melt, quench and vibrations of the glass with PET-MAD, 6 runs (118 atoms): 1,769 to 3,896 s each on 4 vCPUs (AMD EPYC).", "r²SCAN relaxation of the glass in the DFT code, 6 runs (118 atoms): 90 to 330 s each on 16 vCPUs (AMD EPYC, Intel Xeon).", "levels of the glass in the DFT code, once with HSE06 and twice with dielectric-dependent PBE0, 6 runs (118 atoms): 316 to 517 s each on 16 vCPUs (AMD EPYC, Intel Xeon).", "melt and quench of the insulator on the channel with PET-MAD, 10 runs (303 atoms): 811 to 2,519 s each on 16 vCPUs (AMD EPYC, Intel Xeon).", "r²SCAN relaxation of the stack in the DFT code, 10 runs (393 atoms): 406 to 1,847 s each on 16 vCPUs (AMD EPYC, Intel Xeon)."]}